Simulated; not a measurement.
{"material": "amorphous H₃₈N₃₂Si₃₀ at 2.031 g/cm³", "family": "covalent amorphous films", "design": {"base": "Si", "second": "N", "second_percent": 32, "third": "H", "third_percent": 38, "fourth": null, "fourth_percent": 0, "packing": 81}, "nominal_atomic_percent": {"H": 38.0, "N": 32.0, "Si": 30.0}, "method": "One cell of this glass, which learned potentials quenched from the melt and DFT then relaxed. One cell's values scatter about the glass's. Springs hindered gas molecules from forming while it was hot, and where there is Si they also hinder any O from bonding to C or H. The density is an input. So fast a quench leaves far more dangling bonds than a real film has, and the composition may really crystallise or unmix. VASP then calculated the cells in r²SCAN+rVV10 at one k-point, without spin. A cell counts as relaxed if no force is over 0.15 eV/Å. A learned potential proposes how the ions follow a strain or a field, and directions in which it slides are pinned. That can leave one cell's modulus a fifth too high. The moduli are Voigt's averages, an upper bound. Neighbours are counted within 0.4 Å of the sum of their covalent radii but not across four-membered rings, and their means are over the atoms other than hydrogen. The mean bond length averages each kind of bond's median, and leaves out bonds to hydrogen. The formation energy is from the elements' crystals and molecules, whose runs had their own cutoff and k-meshes, with no correction. The electrons' responses are plain r²SCAN's. The spectrum is of independent electrons on a finer mesh, with the empty bands raised by HSE06's shift. The index is at 633 nm, from ε∞ in a finite field, with that spectrum's dispersion. A defect's absorption can pull a cell's index below √ε∞.", "check_against_measurements": {"summary": "Against measurements on deposited films, at their measured densities, this method's mean error, and its root-mean-square error in a change, were: Young's modulus 15% high and 31% (9 cases, and 4 with no value); index 31% high and 76% (10 cases, and 7 with no value); dielectric constant κ 4% low and 23% (13 cases, and 1 with no value). Over amorphous materials of all sorts, they were 1% high and 2% for 50 bond lengths, and 1% high and 13% for 53 coordination numbers. The index did no better than predicting no change. No formation energy or thermal conductivity was compared.", "properties": {"Young's modulus": {"bar": "missed, with an error in a change of 31%, against a bar of 22% and 143% for predicting no change", "least_change_taken_as_resolved": "37%"}, "dielectric constant κ": {"bar": "missed, with an error in a change of 23%, against a bar of 15% and 40% for predicting no change", "least_change_taken_as_resolved": "27%"}, "mean bond length": {"bar": "missed, with an error in a change of 2.7% among films, against a bar of 2% and 22% for predicting no change", "least_change_taken_as_resolved": "4%"}, "mean coordination number": {"bar": "missed, with an error in a change of 13% (15% among films), against a bar of 10% and 69% for predicting no change", "least_change_taken_as_resolved": "17%"}}, "failed": {"refractive index": "an error in a change of 76%, against a bar of 3.5% and 18% for predicting no change"}}, "atoms_in_the_cell": {"H": 51, "N": 43, "Si": 40}, "density_g_per_cm3": 2.031, "youngs_modulus_gpa": 85.476, "mean_coordination": 3.458, "mean_bond_length_angstrom": 1.738, "formation_energy_ev_per_atom": -0.64, "pressure_gpa": -1.247, "bulk_modulus_gpa": 55.952, "shear_modulus_gpa": 34.317, "failures": [], "structure_from_the_learned_potential": {"cubic_cell_side_angstrom": 11.326, "positions_angstrom": {"H": [[10.755, 9.487, 2.451], [1.365, 8.111, 2.571], [3.186, 3.992, 3.596], [9.022, 1.51, 1.475], [7.346, 5.32, 2.042], [1.186, 9.797, 7.716], [9.55, 6.033, 2.293], [0.986, 7.61, 9.672], [1.064, 3.207, 8.38], [0.481, 3.389, 1.356], [3.087, 2.018, 2.046], [10.043, 2.33, 5.607], [6.583, 1.73, 4.868], [10.913, 1.542, 8.825], [3.281, 0.009, 5.7], [6.118, 4.359, 5.277], [1.909, 2.171, 10.192], [3.625, 1.395, 9.439], [10.329, 9.137, 5.086], [2.181, 7.627, 6.08], [1.851, 0.725, 7.735], [4.188, 1.842, 4.686], [4.174, 9.254, 3.751], [7.932, 4.531, 5.116], [4.752, 5.471, 2.549], [0.366, 6.51, 4.816], [6.245, 9.85, 0.006], [11.151, 8.348, 7.474], [9.824, 4.072, 7.038], [7.212, 2.851, 6.873], [1.618, 4.689, 2.202], [3.468, 4.133, 0.565], [6.919, 5.097, 7.862], [8.545, 9.693, 9.164], [2.467, 10.584, 3.73], [2.49, 7.919, 8.416], [0.009, 11.138, 5.056], [8.626, 2.519, 3.697], [8.753, 10.819, 2.243], [1.856, 9.115, 0.572], [8.468, 0.197, 5.066], [10.087, 10.28, 0.295], [1.397, 1.705, 5.418], [6.269, 7.741, 8.62], [1.401, 4.306, 4.953], [7.711, 2.769, 1.668], [3.799, 6.784, 4.781], [10.397, 4.345, 0.161], [8.321, 6.768, 10.498], [10.023, 10.939, 6.818], [6.858, 6.13, 3.558]], "N": [[6.035, 10.85, 9.669], [9.725, 1.941, 0.887], [1.922, 10.888, 10.042], [10.263, 4.499, 4.117], [1.294, 5.674, 7.648], [5.96, 8.625, 8.227], [8.066, 0.76, 10.332], [10.831, 1.39, 9.828], [3.577, 10.992, 1.06], [5.486, 0.076, 3.184], [6.701, 8.698, 3.414], [8.146, 9.202, 6.389], [9.789, 5.063, 6.811], [1.608, 5.069, 10.301], [1.985, 0.076, 3.383], [10.534, 7.613, 7.137], [4.106, 6.27, 7.301], [3.623, 3.894, 8.6], [6.256, 9.946, 1.018], [4.952, 1.392, 7.181], [5.202, 4.747, 5.077], [5.481, 3.001, 2.83], [5.74, 1.386, 0.628], [2.93, 6.799, 0.798], [6.368, 5.021, 8.716], [6.197, 7.327, 5.769], [6.077, 2.318, 9.229], [10.466, 5.801, 9.388], [4.293, 6.052, 10.175], [8.49, 6.053, 11.216], [11.282, 6.944, 0.591], [8.825, 6.972, 4.908], [8.633, 8.329, 1.354], [5.589, 10.124, 5.788], [11.15, 1.837, 3.341], [8.611, 3.44, 9.892], [1.008, 0.909, 0.929], [7.687, 0.367, 7.593], [6.0, 7.218, 0.75], [1.297, 5.536, 2.661], [6.286, 4.17, 0.093], [3.788, 10.308, 8.003], [4.084, 8.942, 10.493]], "Si": [[9.595, 9.798, 1.597], [0.812, 0.831, 4.369], [2.832, 9.957, 11.215], [4.336, 2.315, 8.565], [2.482, 6.928, 7.337], [4.408, 11.134, 6.611], [5.436, 1.645, 3.936], [9.34, 1.87, 10.55], [1.423, 6.943, 1.695], [7.188, 7.292, 4.355], [9.538, 4.795, 10.401], [7.72, 10.893, 9.134], [5.494, 9.864, 4.041], [4.646, 5.361, 8.657], [1.875, 4.379, 8.703], [4.912, 9.641, 9.125], [9.502, 8.215, 5.888], [8.615, 10.876, 6.377], [0.545, 5.204, 4.158], [6.452, 8.815, 6.594], [6.894, 8.518, 1.677], [5.242, 11.245, 1.487], [6.364, 1.004, 10.448], [2.448, 0.699, 1.868], [4.602, 4.344, 3.496], [2.147, 10.725, 8.346], [6.889, 3.79, 9.823], [10.869, 6.029, 7.706], [0.47, 6.412, 10.335], [6.608, 1.685, 7.526], [6.299, 2.876, 1.336], [6.866, 5.691, 0.719], [4.812, 6.291, 5.73], [9.185, 5.307, 5.207], [9.613, 6.906, 1.126], [1.07, 1.012, 10.546], [3.049, 5.344, 11.164], [9.988, 2.792, 4.186], [4.386, 7.4, 11.261], [11.257, 2.053, 1.637]]}}, "structure_relaxed_by_dft": {"cubic_cell_side_angstrom": 11.326, "positions_angstrom": {"H": [[10.726, 9.369, 2.581], [1.419, 8.15, 2.557], [3.243, 3.887, 3.541], [9.217, 1.554, 1.467], [7.388, 5.334, 2.064], [1.177, 9.554, 7.866], [9.583, 5.994, 2.315], [0.988, 7.7, 9.717], [0.905, 3.363, 8.326], [0.583, 3.596, 1.336], [3.285, 1.876, 2.267], [10.126, 2.301, 5.552], [6.568, 1.665, 4.908], [11.098, 1.754, 8.84], [3.193, 11.258, 5.662], [6.061, 4.271, 5.368], [2.173, 2.071, 9.9], [3.923, 1.238, 9.999], [10.26, 9.202, 5.058], [2.286, 7.823, 6.189], [1.707, 0.538, 7.721], [4.174, 1.838, 4.578], [4.162, 9.226, 3.651], [7.964, 4.519, 5.108], [4.798, 5.44, 2.547], [0.417, 6.59, 4.866], [6.377, 9.982, 11.302], [11.082, 8.459, 7.49], [9.686, 4.193, 7.184], [7.037, 2.84, 6.882], [1.878, 4.76, 2.388], [3.381, 4.038, 0.557], [6.959, 5.115, 7.909], [8.175, 9.662, 9.202], [2.255, 10.391, 3.607], [2.593, 7.867, 8.579], [10.993, 11.073, 4.709], [8.728, 2.574, 3.623], [8.808, 10.797, 2.276], [1.835, 9.068, 0.605], [8.354, 0.261, 5.179], [10.253, 10.208, 0.372], [1.257, 1.366, 5.479], [6.691, 8.2, 8.762], [1.489, 4.375, 5.024], [7.764, 2.522, 1.668], [3.758, 6.73, 4.774], [10.495, 4.403, 0.13], [8.346, 6.754, 10.519], [9.893, 10.968, 6.941], [6.871, 6.095, 3.557]], "N": [[5.88, 10.899, 9.735], [9.876, 2.051, 0.879], [1.939, 10.84, 10.079], [10.337, 4.559, 4.169], [1.269, 5.821, 7.622], [5.925, 8.61, 8.232], [8.352, 0.632, 10.43], [11.037, 1.59, 9.842], [3.603, 10.905, 1.085], [5.522, 0.042, 3.168], [6.689, 8.662, 3.38], [8.072, 9.218, 6.383], [9.762, 5.149, 6.845], [1.613, 5.124, 10.244], [1.852, 11.264, 3.289], [10.492, 7.709, 7.131], [4.126, 6.277, 7.303], [3.516, 3.929, 8.406], [6.298, 9.922, 0.994], [4.809, 1.397, 7.104], [5.183, 4.7, 5.088], [5.594, 2.984, 2.833], [5.658, 1.359, 0.613], [2.944, 6.743, 0.783], [6.386, 4.953, 8.735], [6.169, 7.311, 5.74], [6.189, 2.27, 9.278], [10.48, 5.876, 9.386], [4.301, 5.957, 10.175], [8.531, 6.032, 11.225], [11.318, 6.927, 0.63], [8.815, 6.994, 4.916], [8.662, 8.3, 1.356], [5.507, 10.065, 5.756], [11.3, 1.979, 3.291], [8.704, 3.439, 9.855], [1.224, 1.142, 0.875], [7.478, 0.361, 7.669], [6.03, 7.167, 0.717], [1.391, 5.578, 2.741], [6.392, 4.088, 0.112], [3.745, 10.236, 7.978], [4.055, 8.873, 10.488]], "Si": [[9.644, 9.755, 1.639], [0.687, 0.723, 4.271], [2.832, 9.894, 11.24], [3.415, 2.553, 7.214], [2.54, 7.005, 7.395], [4.334, 11.096, 6.58], [5.476, 1.611, 3.913], [9.449, 1.818, 10.541], [1.471, 6.946, 1.715], [7.18, 7.279, 4.345], [9.595, 4.786, 10.37], [7.611, 11.038, 9.321], [5.476, 9.826, 4.007], [4.665, 5.283, 8.638], [1.819, 4.474, 8.62], [4.886, 9.635, 9.129], [9.45, 8.285, 5.881], [8.469, 10.927, 6.5], [0.611, 5.264, 4.231], [6.402, 8.799, 6.593], [6.913, 8.492, 1.636], [5.287, 11.219, 1.46], [5.357, 1.138, 10.256], [2.527, 0.662, 1.897], [4.661, 4.288, 3.474], [2.101, 10.59, 8.385], [6.961, 3.672, 9.806], [10.85, 6.141, 7.707], [0.486, 6.467, 10.342], [6.426, 1.727, 7.649], [6.375, 2.757, 1.304], [6.901, 5.627, 0.715], [4.796, 6.262, 5.727], [9.199, 5.333, 5.223], [9.639, 6.875, 1.148], [1.241, 1.087, 10.484], [3.04, 5.278, 11.148], [10.08, 2.844, 4.156], [4.406, 7.334, 11.23], [0.08, 2.232, 1.581]]}}, "run_times": ["melt and quenches on learned NEPs in LAMMPS, and an anneal on PET-MAD-S 1.6, 6 runs (134 to 137 atoms): 7,735 to 9,800 s each on 4 vCPUs (AMD EPYC).", "r²SCAN+rVV10 relaxation in VASP, 6 runs (134 to 137 atoms): 1,098 to 2,842 s each on 16 vCPUs (AMD EPYC).", "r²SCAN response to a field in VASP, 4 runs (135 to 137 atoms): 641 to 1,452 s each on 16 vCPUs (AMD EPYC, Intel Xeon).", "r²SCAN+rVV10 force constants in VASP, 4 runs (135 to 137 atoms): 590 to 1,271 s each on 16 vCPUs (AMD EPYC, Intel Xeon).", "r²SCAN+rVV10 elastic constants in VASP, 6 runs (134 to 137 atoms): 791 to 1,613 s each on 16 vCPUs (AMD EPYC, Intel Xeon).", "HSE06 levels in VASP, 4 runs (135 to 137 atoms): 125 to 250 s each on 16 vCPUs (AMD EPYC, Intel Xeon).", "r²SCAN optical spectrum in VASP, 4 runs (135 to 137 atoms): 370 to 720 s each on 16 vCPUs (AMD EPYC, Intel Xeon)."]}